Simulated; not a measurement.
{"formula": "Ti2PbC", "space_group": "P6_3/mmc", "property": "surface energy and work function", "of": {"face": "(0 0 0 1)", "terminations": ["Pb, with Ti at 2.40 Å beneath it as cut", "Ti, with C at 1.08 Å beneath it as cut"]}, "method": {"name": "r²SCAN on a slab", "program": "dft", "known_error": "In our r²SCAN tests, work functions were 0.2 eV too low on average and up to 0.7 (37 faces of 16 crystals), and five elements' mean surface energies within 21% of measurement; compounds' are untested."}, "notes": ["The surface stress is rough: in our test on one face of a metal, it went from 0.8 to 1.9 N/m with the mesh and the thickness.", "The cut breaks 33.5 Ti–Pb (3.04 Å) bonds per nm², for the two new faces together.", "The slab's two sides differ, so its energy and stress are their means, and any pair of numbers is in the order of the terminations.", "The slab is bare and stoichiometric. A learned potential (PET-OMat) chose its cut and starting positions, from which r²SCAN relaxed it, with its middle held. A reconstruction may have been missed, and no other thickness was tried.", "The values leave out spin–orbit coupling."], "values": {"mean_surface_energy_J_per_m2": 1.54, "work_function_eV": [4.75, 4.48], "mean_tensile_surface_stress_averaged_over_directions_N_per_m": 2.3, "outer_atoms_move_out_from_slab_middle_A": [{"Pb": 0.22}, {"Ti": -0.01}]}, "structure": {"cell": {"a": 3.216, "c": 13.919}, "sites": [["Ti", "4f", "1/3", "2/3", 0.5774], ["Pb", "2c", "1/3", "2/3", 0.25], ["C", "2a", 0, 0, 0]], "relaxed_in": "r²SCAN", "starting_structure": "a calculated one from the Materials Project", "slab": {"atoms": 8, "thickness_A": 13.9, "surface_cell": {"a": 3.22, "b": 3.22, "gamma": 120.0}}}, "ground_state": {"method": "r²SCAN", "program": "dft", "energy_above_hull_meV_per_atom": 0, "magnetic_order": "none"}, "run_times": {"this_property": ["The learned potential PET-OMat, first guess at the structure, which DFT may not use (8 atoms): 7 s on 4 vCPUs (Intel Xeon).", "The learned potential PET-OMat, screening and relaxations of candidate slabs, 3 runs (at most 112 atoms): from 56 s (1 face) to 4.4 min (13 faces) on 16 vCPUs (AMD EPYC), summing to 6.8 min.", "r²SCAN relaxation in a fixed cell (8 atoms, 144 k-points, cell with vacuum, 4 steps): 27 s on 4 vCPUs (Intel Xeon Platinum 8488C).", "r²SCAN relaxation in a fixed cell (32 atoms, 36 k-points, cell with vacuum, 5 steps): 4 s on one H100 GPU.", "r²SCAN single point, 5 runs: from 16 s (8 atoms, 1,445 k-points) to 86 s (32 atoms, 68 k-points, cell with vacuum) on 4 vCPUs, summing to 3.9 min.", "r²SCAN relaxation in a fixed cell (32 atoms, 36 k-points, cell with vacuum, 7 steps): 2.6 min on 16 vCPUs (Intel Xeon).", "r²SCAN single point (32 atoms, 68 k-points, cell with vacuum): 2.1 min on 16 vCPUs (Intel Xeon).", "Together these used 3.4 vCPU-hours and 4 s of an H100.", "These runs were for 3 cuts of its faces together."]}}